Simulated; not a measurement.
{"formula": "BaIn2Ga2", "space_group": "I4/mmm", "property": "relaxed structure and formation energy", "method": {"name": "r²SCAN", "program": "dft", "known_error": "On alloys and other crystals with few anions or none in our tests, it missed measured formation enthalpies by 0.05 eV per atom and volumes by 1.5% on average. Its competing phases and elements may have used any of our builds. Put on one zero, their energies agreed within 0.13 meV per atom in nine of ten, but about one magnetic run in fifty ended in another state."}, "notes": ["A learned potential took the relaxation's first steps, and DFT finished it. No distortion of lower symmetry was looked for, except any that an order of spins or orbitals brings, so the crystal may be unstable against one.", "The hull is built from a list of measured and predicted phases of these elements, in the same method. Most of those were relaxed by a learned potential and then loosely by DFT, which in a few left the potential's cell as it was.", "The states at the Fermi level are averaged over about 0.1 eV.", "The formation energy is relative to bcc Ba, tetragonal In and α-Ga."], "values": {"formation_energy_eV_per_atom": -0.469, "energy_above_hull_meV_per_atom": 42, "cohesive_energy_eV_per_atom": 2.97, "band_gap_eV": 0.0, "states_at_fermi_level_per_eV_per_atom": 0.34, "unenhanced_sommerfeld_coefficient_mJ_per_K2_per_mol_of_atoms": 0.81, "density_g_per_cm3": 6.29, "volume_Å3_per_atom": 26.73, "magnetic_order": "none", "dimensions_of_bonding": 3, "is_polar": false, "nearest_neighbours_Å": {"In–Ga": 2.8, "Ba–In": 3.73}, "neighbours": {"Ba": "8 In at 3.73 Å and 8 Ga at 3.73 Å", "In": "4 Ga at 2.80 Å, 1 In at 2.88 Å and 4 Ba at 3.73 Å", "Ga": "4 In at 2.80 Å, 4 Ga at 3.44 Å and 4 Ba at 3.73 Å"}, "lowest_mixture_of_other_formulas": [{"formula": "BaGa4", "space_group": "I4/mmm", "share_of_atoms": 0.5, "formation_energy_eV_per_atom": -0.509, "structure_is_from": "the Materials Project"}, {"formula": "BaIn4", "space_group": "I4/mmm", "share_of_atoms": 0.5, "formation_energy_eV_per_atom": -0.513, "structure_is_from": "the Materials Project"}], "energy_above_that_mixture_meV_per_atom": 42}, "structure": {"cell": {"a": 4.86, "c": 11.314}, "sites": [["Ba", "2a", 0, 0, 0], ["In", "4e", 0, 0, 0.3728], ["Ga", "4d", 0, 0.5, 0.25]], "relaxed_in": "r²SCAN", "before_relaxation": {"source": "a calculated one from the Alexandria database", "space_group": "I4/mmm", "cell": {"a": 4.931, "c": 11.351}, "sites": [["Ba", "2a", 0, 0, 0], ["In", "4e", 0, 0, 0.3722], ["Ga", "4d", 0, 0.5, 0.25]]}}, "notes_on_the_results": {"notes": ["Another structure of this formula, one built by analogy with a form of BaGa₂Al₂, in space group I4/mmm too but with its atoms arranged differently, lies 41 meV per atom below the crystal. That structure has a formation energy of −0.509 eV per atom and 25.9 Å³ per atom, and is listed with 5 atoms in its primitive cell. On its own mesh of k-points, that structure's gap is zero in r²SCAN.", "No moments survive from a start with parallel spins."]}, "run_times": {"relaxation_and_ground_state": ["The learned potential PET-MAD, first guess at the structure, which DFT may not use (5 atoms): 15 s on 4 vCPUs (AMD EPYC).", "r²SCAN single point, 4 runs (5 atoms): from 6 s (75 k-points, spin-polarised) to 12 s (245 k-points, spin-polarised, light settings) on 4 vCPUs (Intel Xeon), summing to 37 s.", "r²SCAN relaxation (5 atoms, 288 k-points, 5 steps): 13 s on 4 vCPUs (Intel Xeon).", "r²SCAN single point with band energies (5 atoms, 400 k-points, bands at 153 k-points): 27 s on 4 vCPUs (Intel Xeon).", "Together these used 6.1 vCPU-minutes."]}}